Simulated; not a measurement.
{"formula": "Al5O3N3", "space_group": "Pmm2", "property": "surface energy and band edges", "of": {"face": "(1 0 0)", "terminations": ["Al2O2N, with Al3ON2 at 1.53 Å beneath it as cut", "Al3ON2, with Al2O2N at 1.53 Å beneath it as cut"]}, "method": {"name": "r²SCAN on a slab", "program": "dft"}, "notes": ["The cut breaks 7.4 Al–N (1.87 to 1.89 Å) and 4.9 Al–O (1.82 Å) bonds per nm², for the two new faces together.", "The slab's two sides differ, so its energy and stress are their means, and any pair of numbers is in the order of the terminations.", "The slab is bare and stoichiometric. A learned potential (PET-OMat) chose its cut.", "The remaining notes are on the crystal's structure and ground state.", "The gap in r²SCAN is typically 20 to 30% too narrow, by our tests."], "caution": "Some of these results are doubtful; see the notes after them.", "values": {"mean_surface_energy_J_per_m2": null, "ionisation_energy_eV": null, "electron_affinity_eV": null}, "structure": {"cell": {"a": 3.059, "b": 9.286, "c": 4.369}, "sites": [["Al", "1a", 0, 0, 0], ["Al", "2g", 0, 0.3354, 0.0098], ["Al", "2h", 0.5, 0.1653, 0.5042], ["O", "1b", 0, 0.5, 0.8452], ["O", "2h", 0.5, 0.3075, 0.2291], ["N", "1c", 0.5, 0, 0.2529], ["N", "2g", 0, 0.1696, 0.7497]], "relaxed_in": "r²SCAN", "starting_structure": "a calculated one from the Alexandria database", "slab": {"atoms": 66, "thickness_A": 18.4, "surface_cell": {"a": 4.37, "b": 9.29, "gamma": 90.0}}}, "ground_state": {"method": "r²SCAN", "program": "dft", "energy_above_hull_meV_per_atom": 117, "magnetic_order": "none"}, "notes_on_the_results": {"notes": ["As cut, the slab has an electric field inside, from a polar cut or from charge that passes between its sides, and it wasn't relaxed. Another termination of this face needn't have one. Such a field tilts a slab's levels, and makes its energy depend on its thickness. So its figures are unreliable, and none is given as a value."], "on_the_method": {"known_error": "None applies, since it gives no value."}}, "run_times": {"this_property": ["The learned potential PET-OMat, first guess at the structure, which DFT may not use (11 atoms): 10 s on 4 vCPUs (Intel Xeon).", "The learned potential PET-OMat, screening and relaxations of candidate slabs, 5 runs (at most 128 atoms): from 49 s (1 face) to 13 min (13 faces) on 16 vCPUs, summing to 21 min.", "r²SCAN single point, 20 runs: from 14 s (33 atoms, 35 k-points, cell with vacuum) to 6.3 min (110 atoms, 54 k-points, cell with vacuum) on 16 vCPUs, summing to 31 min.", "r²SCAN single point, 9 runs: from 8 s (11 atoms, 120 k-points) to 39 s (22 atoms, 96 k-points) on 4 vCPUs (Intel Xeon), summing to 2.9 min.", "r²SCAN single point, 2 runs: 31 s (11 atoms, 1,716 k-points) and 73 s (22 atoms, 945 k-points) on 4 vCPUs (AMD EPYC).", "r²SCAN relaxation in a fixed cell, 2 runs (24 k-points, cell with vacuum): 12 s (22 atoms, 5 steps) and 13 s (33 atoms, 3 steps) on 16 vCPUs (Intel Xeon).", "r²SCAN single point with band energies (33 atoms, 35 k-points, bands at 44 k-points, cell with vacuum): 12 s on 16 vCPUs (AMD EPYC).", "r²SCAN single point with band energies, 2 runs (11 atoms, bands at 1 k-point): 6 s (36 k-points) and 7 s (64 k-points) on 4 vCPUs (Intel Xeon).", "HSE06 single point, 2 runs: 10 s (11 atoms, 36 k-points) and 26 s (22 atoms, 12 k-points, cell with vacuum) on 16 vCPUs (Intel Xeon).", "Together these used 15 vCPU-hours.", "These runs were for 8 cuts of its faces together."]}}